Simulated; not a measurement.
{"formula": "Ti4Ni2O", "space_group": "Fd-3m", "property": "electric field gradients and quadrupole couplings", "method": {"name": "r²SCAN", "program": "our DFT code", "known_error": "In our tests on 74 crystals, none a known magnet or with a U, 83 quadrupole couplings lay typically 10% from the measured ones, but small ones can be far off, and in four salts with nearly degenerate d orbitals Fe's Mössbauer splittings were mostly 1.6 to 3 times too large."}, "notes": ["The gradients are for atoms at rest. Vzz is the tensor's principal value of largest size. A coupling is the size of eQVzz/h, for the isotope's tabulated quadrupole moment Q (Stone, IAEA, INDC(NDS)-0833, 2021). A site's number counts its element's sites in the structure's order.", "The gradient at Ni is less sure than the known error says. In our repeats of gradients over 0.3 × 10²¹ V/m² that passed our other checks, our DFT code's and VASP's sizes differed by over a quarter at 17 of 48 sites of Ni and 12 of 44 of Ir, against 4% of all others.", "The gradients are those of the magnetic state, whose order, uneven filling of the orbitals or slight distortion can give a site a gradient or an asymmetry that the structure's symmetry forbids. Where it makes a site's atoms differ, the largest is given. An NQR line leaves out the hyperfine field of that order, which would split it.", "The remaining notes are on the crystal's structure and ground state.", "r²SCAN can give a metal moments that are too large, or that the real one lacks, and can choose the wrong order."], "caution": "Some of these results are doubtful; see the notes after them.", "structure": {"origin_choice": 2, "cell": {"a": 11.284}, "sites": [["Ti", "16c", 0, 0, 0], ["Ti", "48f", 0.4416, 0.125, 0.125], ["Ni", "32e", 0.207, 0.207, 0.207], ["O", "16d", 0.5, 0.5, 0.5]], "relaxed_in": "r²SCAN", "starting_structure": "a measured one from the Crystallography Open Database"}, "values": {"sites": {"Ti1": {"Vzz_1e21_V_per_m2": -2.14, "asymmetry": 0.0, "Vzz_axis": "along ⟨111⟩", "isotope": "49Ti", "quadrupole_coupling_size_MHz": 12.8, "highest_NQR_line_MHz": 2.73}, "Ti2": {"Vzz_1e21_V_per_m2": -2.09, "asymmetry": 0.93, "Vzz_axis": "along ⟨110⟩", "isotope": "49Ti", "quadrupole_coupling_size_MHz": 12.5, "highest_NQR_line_MHz": 2.42}, "Ni": {"Vzz_1e21_V_per_m2": -1.34, "asymmetry": 0.0, "isotope": "61Ni", "quadrupole_coupling_size_MHz": 5.26, "highest_NQR_line_MHz": 2.63}, "O": {"Vzz_1e21_V_per_m2": 0.32, "asymmetry": 0.0, "isotope": "17O", "quadrupole_coupling_size_MHz": 0.199, "highest_NQR_line_MHz": 0.06}}}, "ground_state": {"method": "r²SCAN", "program": "our DFT code", "energy_above_hull_meV_per_atom": 0, "magnetic_order": "ferromagnetic"}, "notes_on_the_results": {"notes": ["At Ni and O, a coarser mesh of k-points may change the gradient by up to a quarter, or by 0.04 × 10²¹ V/m² where it is small.", "Where the asymmetry is near 1, Vzz's sign and axis say little."]}, "run_times": {"this_property": ["Our DFT code, r²SCAN single point with electric field gradients, 2 runs (28 atoms, spin-polarised): 21 s (6×6×6 k-mesh) and 36 s (7×7×7 k-mesh) on 16 vCPUs (AMD EPYC)."]}}